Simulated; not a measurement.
{"formula": "Tl2Y2TiS6", "space_group": "C2/m", "property": "Bader charges", "method": {"name": "r²SCAN+rVV10, with Bader's analysis of the density", "program": "our DFT code", "known_error": "In our tests on over 100 crystals, our DFT code's and VASP's mean charges of an element differed by 0.01 e in the median, and by about 0.3 e at most, in perchlorates, where our DFT code's match a calculation with all the electrons."}, "notes": ["A Bader charge is not an oxidation state: in a salt it's usually smaller, and in an alloy it also counts how the atoms share the space.", "Our own script averages the atoms' charges, and gives any maximum of the density on a bond between two like atoms of a non-metal or metalloid to those atoms.", "The values leave out spin–orbit coupling.", "The remaining notes are on the crystal's structure and ground state.", "Without spin–orbit coupling, a narrow gap in r²SCAN+rVV10 of a compound of Sb, Te, Hg or Tl can be too wide as well as too narrow."], "structure": {"cell": {"a": 6.646, "b": 11.444, "c": 7.747, "beta": 107.27}, "sites": [["Tl", "4g", 0, 0.1718, 0], ["Y", "4h", 0, 0.333, 0.5], ["Ti", "2c", 0, 0, 0.5], ["S", "4i", 0.2358, 0, 0.3049], ["S", "8j", 0.2206, 0.152, 0.6935]], "relaxed_in": "r²SCAN+rVV10", "starting_structure": "a calculated one from the Alexandria database"}, "values": {"mean_charges_e": {"Tl": 0.65, "Y": 2.0, "Ti": 1.91, "S": -1.2}, "mean_basin_volumes_Å3": {"Tl": 30.1, "Y": 14.2, "Ti": 9.2, "S": 29.6}}, "ground_state": {"method": "r²SCAN+rVV10", "program": "our DFT code", "energy_above_hull_meV_per_atom": 47, "magnetic_order": "none"}, "notes_on_the_results": {"notes": ["The basins leave out 2% of the cell, where the density is under 0.001 electrons per bohr³."]}, "run_times": {"this_property": ["Our DFT code, r²SCAN+rVV10 single point with Bader charges (11 atoms, 180 k-points): 18 s on 16 vCPUs (Intel Xeon)."]}}